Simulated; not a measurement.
{"formula": "Ba2InGaO5", "space_group": "Imma", "property": "point defect", "of": {"defect": "Tm on In's site"}, "method": {"name": "r²SCAN supercell at one k-point, searched from several starting structures in PBEsol, corrected for its size, and set against HSE06's band edges, with the 4f electrons of Tm held in the core, as many as Tm³⁺ has", "program": "VASP 6.6.1, with our DFT code for the band edges and the permittivity, and pydefect 0.10.1 for the correction", "known_error": "This sort of defect wasn't checked systematically, but donors' levels deeper than 0.1 eV were 0.4 eV from measured ones on average, and anion vacancies' 0.6 eV; any level at which the 4f shell of Tm gains or loses an electron is missing, and so is any charge that needs one; formation energies were 0.5 eV off for Schottky and Frenkel pairs, nearly all in halides, and a like calculation of neutral oxygen vacancies was 0.8 eV off."}, "notes": ["Charges from +2 to −2 were calculated, in a supercell of 90 atoms whose images lie 12.2 Å apart. There, at one mean-value k-point, away from Γ, VASP relaxed 17 defect structures with PBEsol, and then, with r²SCAN, the best at each charge that the defect held. A relaxation stops, often at its first step in the second functional, once it is predicted to gain under 4 meV more in the first or 8 meV in the second, and that gain is counted. One that runs out of steps may have up to 50 meV left. The size correction (after Kumagai and Oba) uses a static permittivity of 14.2 to 20.0 by axis.", "The 4f electrons of Tm are held in the core, so any band edge, level or trapping that they would bring is left out.", "An electron that might trap itself beside it wasn't sought. Only the nearest neighbours are listed, so longer bonds may be left out.", "The remaining notes are on the crystal's structure and ground state.", "The gap of an oxide of Zn, Cd, In or tetravalent Sn in r²SCAN is often half the real one."], "caution": "Some of these results are doubtful; see the notes after them.", "structure": {"cell": {"a": 5.939, "b": 15.535, "c": 6.136}, "sites": [["Ba", "8h", 0, 0.1191, 0.5057], ["In", "4a", 0, 0, 0], ["Ga", "4e", 0, 0.25, 0.0651], ["O", "4c", 0.25, 0.25, 0.25], ["O", "8g", 0.25, 0.0113, 0.25], ["O", "8h", 0, 0.1459, 0.9296]], "relaxed_in": "r²SCAN", "starting_structure": "a calculated one from the Materials Project"}, "values": {"stable_charges": null, "transition_levels": null, "formation_energy_with_fermi_level_at_valence_band_top_eV": null, "formation_energy_with_fermi_level_in_mid_gap_eV": null}, "ground_state": {"method": "r²SCAN", "program": "our DFT code", "energy_above_hull_meV_per_atom": 0, "magnetic_order": "none"}, "notes_on_the_results": {"notes": ["The band edges are HSE06's, by our DFT code, 2.9 eV apart. Aligned by the mean electrostatic potential, HSE06's valence-band top lies 0.60 eV below r²SCAN's, and its conduction-band bottom 0.23 eV above r²SCAN's, whose gap is 2.08 eV with the supercell's settings. Unless it is said below, a deep level stays put while those edges move, so its depth changes by that edge's shift.", "The defect's levels aren't settled, since the search for a trapped hole found only one that has at most a quarter of its orbital on any one atom, and whose depth this method can't give.", "What follows is what came out all the same, and none of it is settled. The states that are counted give no level in the gap.", "At a charge of 0, it has 6 O at 2.18 to 2.29 Å, where In had 6 O at 2.14 to 2.31 Å.", "Formation energy, not settled: −0.19 eV with the Fermi level in mid-gap (−0.19 eV at the valence-band top and −0.19 eV at the conduction-band bottom), under the conditions of growth that favour the defect most, with chemical potentials, counted from the elements at 0 K, of −5.30 eV for Tm and 0.00 eV for In, in equilibrium with solid BaIn₂O₄ from OQMD, solid Ba₃In₂O₆ from the Materials Project and solid Ba₆Tm₂Ga₄O₁₅ from the Materials Project. Where the energy is below zero, the defect would form until it had moved the Fermi level.", "These further numbers aren't settled. At a charge of +1 the search for a trapped hole found one that is bound by 0.08 eV, but only 13% of it lies on its leading atom. The distortion that traps the hole costs 0.36 eV, so that its light would peak at 2.46 eV.", "The remaining notes are on the crystal's structure and ground state.", "The crystal's relaxation began in space group Ima2 with 18 atoms in the primitive cell, and ended within 0.03 Å of the higher symmetry of space group Imma."]}, "run_times": {"this_property": ["Our DFT code, r²SCAN single point, 2 runs (18 atoms): 20 s (32 k-points) and 43 s (144 k-points) on 4 vCPUs (AMD EPYC).", "Our DFT code, HSE06 single point (18 atoms, 32 k-points): 62 s on 16 vCPUs (AMD EPYC).", "Our DFT code, r²SCAN single point with band energies (18 atoms, 64 k-points, bands at 4 k-points): 27 s on 4 vCPUs (AMD EPYC).", "Our DFT code, r²SCAN DFPT Γ-point phonons, permittivity and Born charges with their ground state (18 atoms, 64 k-points, further k-points of its own for the field's response): 2.1 min on 16 vCPUs (Intel Xeon).", "pydefect, finite-size charge corrections, 19 runs: 2 to 7 s each on 4 vCPUs (AMD EPYC), summing to 64 s.", "Its runs, timed or not, include those on the perfect crystal, and any on an element, but not those behind its hull of competing phases."]}}